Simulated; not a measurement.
{"material": "amorphous Ge₁₄P₉Te₅₀S₂₇", "family": "selector and phase-change alloys", "design": {"base": "Te", "second": "Ge", "second_percent": 14, "third": "S", "third_percent": 27, "fourth": "P", "fourth_percent": 9}, "nominal_atomic_percent": {"Ge": 14.0, "P": 9.0, "S": 27.0, "Te": 50.0}, "method": "One cell of this glass, which learned potentials quenched from the melt and DFT then relaxed. One cell's values scatter about the glass's. The melts were cooled under a load, which was chosen to bring six trial glasses near their measured densities. So fast a quench leaves more disorder than a real glass has, and the composition may really crystallise or unmix. VASP then calculated the cells in r²SCAN+rVV10 at one k-point, without spin. A cell counts as relaxed if no force is over 0.15 eV/Å. A learned potential proposes how the ions follow a strain or a field, and directions in which it slides are pinned. That can leave one cell's modulus a fifth too high. The moduli are Voigt's averages, an upper bound. Neighbours are counted within 0.4 Å of the sum of their covalent radii but not across four-membered rings, and their means are over the atoms. The mean bond length averages each kind of bond's median. The formation energy is from the elements' crystals and molecules, whose runs had their own cutoff and k-meshes, with no correction. The electrons' responses are plain r²SCAN's. The spectrum is of independent electrons on a finer mesh, with the empty bands raised by HSE06's shift. Tauc's line is fitted where α is 100,000 to 400,000 per cm. The index is at 1550 nm, from that spectrum alone. The index leaves out the defects' absorption, below the Tauc gap or under 0.25 eV in r²SCAN. A nearly gapless cell's index can be a fifth from the others'.", "check_against_measurements": {"summary": "Against measurements on chalcogenide films and glasses, this method's mean error, and its root-mean-square error in a change, were: density 3% low and 4% (32 cases, and 1 with no value); Young's modulus 14% low and 20% (32 cases); index 7% high and 11% (18 cases); dielectric constant κ 4% high and 24% (8 cases, and 2 with no value); Tauc gap 22% low and 29% (27 cases). Over amorphous materials of all sorts, they were 1% high and 2% for 50 bond lengths, and 1% high and 13% for 53 coordination numbers. Between like materials the Tauc gap did no better than predicting no change. There were too few cases to judge dielectric constant κ. No formation energy or thermal conductivity was compared.", "properties": {"density": {"bar": "met", "least_change_taken_as_resolved": "10%"}, "Young's modulus": {"bar": "missed, with an error in a change of 20%, against a bar of 13% and 44% for predicting no change", "least_change_taken_as_resolved": "22%"}, "refractive index": {"bar": "missed, with an error in a change of 11%, against a bar of 3.5% and 22% for predicting no change", "least_change_taken_as_resolved": "13%"}, "mean bond length": {"bar": "missed, with an error in a change of 2.7% among films, against a bar of 2% and 22% for predicting no change", "least_change_taken_as_resolved": "4%"}, "mean coordination number": {"bar": "missed, with an error in a change of 13% (15% among films), against a bar of 10% and 69% for predicting no change", "least_change_taken_as_resolved": "17%"}}, "failed": {"Tauc gap, between like materials": "an error in a change of 29%, against a bar of 9% and 24% for predicting no change"}}, "atoms_in_the_cell": {"Ge": 14, "P": 10, "S": 27, "Te": 51}, "density_g_per_cm3": 4.384, "youngs_modulus_gpa": 16.541, "mean_coordination": 2.412, "mean_bond_length_angstrom": 2.48, "formation_energy_ev_per_atom": -0.02, "static_dielectric_constant": 16.248, "refractive_index": 3.307, "tauc_gap_ev": 0.967, "bulk_modulus_gpa": 13.36, "shear_modulus_gpa": 6.393, "electronic_dielectric_constant": 10.191, "hse06_gap_between_levels_at_gamma_ev": 1.103, "failures": [], "structure_from_the_learned_potential": {"cubic_cell_side_angstrom": 14.754, "positions_angstrom": {"Ge": [[8.335, 14.138, 11.384], [12.301, 12.246, 7.034], [7.966, 12.153, 14.748], [3.135, 8.552, 6.165], [5.947, 12.907, 2.725], [8.35, 7.006, 7.708], [2.745, 13.259, 1.91], [14.698, 10.997, 1.273], [4.946, 4.035, 5.755], [14.651, 2.575, 8.757], [11.688, 4.365, 9.92], [14.745, 7.534, 2.133], [1.838, 11.494, 8.569], [0.102, 13.916, 8.972]], "P": [[8.219, 7.808, 10.647], [0.67, 9.004, 8.943], [1.592, 3.642, 6.252], [12.431, 10.785, 13.015], [4.955, 10.382, 8.888], [0.345, 10.711, 6.544], [4.951, 0.698, 3.605], [13.789, 9.13, 7.408], [11.346, 11.834, 14.664], [2.834, 3.57, 8.112]], "S": [[0.088, 0.986, 10.293], [1.427, 9.805, 5.069], [4.171, 11.594, 2.432], [8.715, 9.029, 9.079], [3.099, 2.985, 4.927], [5.768, 13.806, 4.755], [2.89, 0.268, 3.283], [1.26, 4.306, 9.343], [1.894, 13.632, 7.71], [12.835, 14.171, 8.016], [0.599, 1.819, 6.756], [4.151, 5.135, 7.621], [13.809, 11.897, 5.403], [0.674, 12.724, 2.505], [3.674, 1.917, 8.683], [3.874, 10.676, 7.044], [12.331, 10.378, 8.322], [5.828, 0.159, 1.733], [9.612, 10.657, 14.258], [7.924, 12.037, 2.289], [7.347, 6.163, 9.755], [3.517, 11.212, 10.162], [12.586, 3.21, 8.202], [1.903, 7.624, 7.991], [0.221, 12.074, 10.154], [6.282, 7.578, 6.713], [1.33, 9.293, 1.72]], "Te": [[13.022, 5.985, 5.675], [11.706, 4.007, 4.274], [9.101, 9.101, 2.525], [13.139, 3.988, 12.034], [9.219, 3.451, 10.124], [10.483, 6.955, 1.445], [9.634, 12.073, 10.459], [9.168, 5.136, 4.167], [3.963, 7.198, 10.817], [0.003, 11.641, 13.496], [11.253, 1.653, 0.516], [14.184, 1.007, 14.156], [8.526, 14.555, 13.975], [5.528, 4.107, 1.805], [6.591, 8.779, 14.438], [8.624, 4.159, 6.709], [5.945, 14.215, 10.371], [13.768, 3.035, 1.271], [8.357, 6.56, 14.324], [8.165, 3.182, 1.302], [11.888, 12.957, 11.824], [1.963, 8.517, 12.223], [1.986, 3.907, 1.345], [12.243, 14.429, 3.205], [4.945, 5.847, 13.046], [2.145, 1.535, 13.734], [6.747, 2.203, 6.24], [5.498, 1.783, 12.968], [10.097, 0.821, 10.067], [12.261, 10.716, 2.1], [11.005, 4.067, 13.813], [9.796, 0.516, 6.487], [12.725, 8.033, 3.805], [5.64, 11.655, 13.747], [1.785, 6.091, 14.011], [7.95, 3.113, 13.239], [13.85, 6.667, 14.62], [10.314, 7.136, 11.89], [6.939, 9.708, 11.848], [14.164, 1.574, 3.637], [14.323, 7.701, 10.807], [9.911, 12.52, 6.098], [9.86, 0.99, 3.731], [6.719, 12.295, 8.524], [3.043, 13.709, 14.1], [9.618, 9.078, 5.262], [4.486, 3.701, 11.296], [5.729, 5.828, 3.983], [6.958, 9.721, 5.84], [11.609, 6.901, 9.273], [1.433, 5.775, 3.366]]}}, "structure_relaxed_by_dft": {"cubic_cell_side_angstrom": 14.881, "positions_angstrom": {"Ge": [[8.472, 14.228, 11.426], [12.485, 12.376, 7.081], [8.115, 12.269, 14.848], [3.187, 8.57, 6.335], [6.043, 13.032, 2.652], [8.372, 7.031, 7.819], [2.807, 13.349, 1.946], [14.799, 11.263, 1.263], [4.936, 4.015, 5.867], [14.727, 2.573, 8.757], [11.732, 4.32, 10.004], [0.052, 7.748, 2.185], [1.863, 11.602, 8.609], [0.128, 14.046, 8.986]], "P": [[8.264, 7.846, 10.776], [0.736, 9.118, 9.067], [1.581, 3.636, 6.241], [12.601, 10.996, 13.146], [4.979, 10.503, 8.977], [0.403, 10.71, 6.597], [5.052, 0.688, 3.573], [13.944, 9.194, 7.568], [11.46, 11.982, 14.771], [2.754, 3.592, 8.127]], "S": [[0.105, 0.992, 10.305], [1.524, 9.869, 5.138], [4.282, 11.681, 2.367], [8.652, 9.078, 9.188], [3.125, 2.903, 4.995], [5.913, 13.924, 4.691], [2.987, 0.224, 3.31], [1.169, 4.341, 9.332], [1.919, 13.726, 7.713], [12.984, 14.321, 8.037], [0.556, 1.817, 6.752], [4.071, 5.165, 7.685], [14.066, 11.992, 5.51], [0.722, 12.887, 2.586], [3.578, 1.941, 8.703], [3.876, 10.744, 7.139], [12.434, 10.471, 8.33], [5.895, 0.164, 1.673], [9.771, 10.802, 14.308], [8.052, 12.185, 2.258], [7.476, 6.149, 9.877], [3.541, 11.397, 10.209], [12.65, 3.215, 8.243], [1.866, 7.674, 8.11], [0.21, 12.178, 10.146], [6.243, 7.56, 6.826], [1.31, 9.548, 1.625]], "Te": [[13.218, 5.954, 5.568], [11.762, 3.984, 4.261], [9.173, 9.225, 2.454], [13.183, 4.002, 12.149], [9.261, 3.444, 10.285], [10.475, 6.999, 1.467], [9.78, 12.159, 10.474], [9.225, 5.149, 4.225], [4.037, 7.376, 11.087], [14.878, 12.015, 13.632], [11.22, 1.402, 0.302], [14.296, 0.934, 14.286], [8.635, 14.713, 14.089], [5.476, 4.144, 1.911], [6.697, 8.761, 14.566], [8.611, 4.15, 6.765], [6.07, 14.351, 10.372], [13.584, 2.929, 1.2], [8.308, 6.506, 14.564], [8.115, 3.178, 1.422], [12.032, 13.075, 11.805], [2.031, 8.678, 12.471], [1.993, 4.23, 1.702], [12.427, 14.56, 3.311], [5.069, 5.82, 13.116], [2.131, 1.583, 14.168], [6.717, 2.189, 6.387], [5.315, 1.707, 13.068], [10.203, 0.828, 10.14], [12.377, 10.81, 2.054], [11.003, 3.901, 13.84], [9.873, 0.494, 6.521], [12.925, 8.126, 3.885], [5.845, 11.885, 13.737], [1.806, 5.935, 14.307], [7.733, 3.1, 13.534], [14.049, 6.683, 14.858], [10.481, 7.23, 11.892], [7.041, 9.831, 12.0], [14.285, 1.675, 3.604], [14.627, 7.955, 11.073], [10.064, 12.644, 6.217], [10.015, 0.934, 3.741], [6.74, 12.415, 8.52], [3.021, 13.865, 14.269], [9.586, 9.144, 5.188], [4.567, 3.708, 11.343], [5.738, 5.826, 4.119], [6.965, 9.658, 5.888], [11.655, 6.851, 9.374], [1.973, 6.451, 3.381]]}}, "run_times": ["melt and quench on a learned NEP in LAMMPS, and an anneal on PET-MAD-S 1.6, 6 runs (98 to 102 atoms): 640 to 692 s each on 4 vCPUs (Intel Xeon).", "r²SCAN+rVV10 relaxation in VASP, 6 runs (98 to 102 atoms): 961 to 2,237 s each on 16 vCPUs (AMD EPYC, Intel Xeon).", "r²SCAN response to a field in VASP, 3 runs (98 to 102 atoms): 2,964 to 3,318 s each on 16 vCPUs (AMD EPYC).", "r²SCAN+rVV10 force constants in VASP, 3 runs (98 to 102 atoms): 837 to 1,898 s each on 16 vCPUs (AMD EPYC).", "r²SCAN+rVV10 elastic constants in VASP, 6 runs (98 to 102 atoms): 1,102 to 1,830 s each on 16 vCPUs (AMD EPYC, Intel Xeon).", "HSE06 levels in VASP, 4 runs (98 to 102 atoms): 146 to 364 s each on 16 vCPUs (AMD EPYC, Intel Xeon).", "r²SCAN optical spectrum in VASP, 4 runs (98 to 102 atoms): 619 to 837 s each on 16 vCPUs (AMD EPYC, Intel Xeon).", "r²SCAN response to a field in VASP, with no result: 105 s on 16 vCPUs (AMD EPYC)."]}